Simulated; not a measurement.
{"formula": "TiNbAu6", "space_group": "C2/m", "property": "Bader charges", "method": {"name": "r²SCAN, with Bader's analysis of the density", "program": "our DFT code", "known_error": "In our tests on over 100 crystals, our DFT code's and VASP's mean charges of an element differed by 0.01 e in the median, and by about 0.3 e at most, in perchlorates, where our DFT code's match a calculation with all the electrons."}, "notes": ["Sites are numbered by element in the order of the structure's list, and are given only where an element's atoms differ by 0.05 e or more.", "A Bader charge is not an oxidation state: in a salt it's usually smaller, and in an alloy it also counts how the atoms share the space.", "Our own script averages the atoms' charges, and gives any maximum of the density on a bond between two like atoms of a non-metal or metalloid to those atoms.", "Electrons between the atoms, as in an electride, count as an atom's unless the density has a maximum there.", "The values leave out spin–orbit coupling."], "caution": "The crystal's structure or ground state is in some doubt; see the notes after the results.", "values": {"mean_charges_e": {"Ti": 1.58, "Nb": 1.54, "Au": -0.52}, "charges_of_unlike_sites_e": {"Au1": -0.57, "Au2": -0.41, "Au3": -0.58}, "mean_basin_volumes_Å3": {"Ti": 10.2, "Nb": 13.4, "Au": 19.0}}, "structure": {"cell": {"a": 8.652, "b": 4.285, "c": 8.647, "beta": 120.72}, "sites": [["Ti", "2a", 0, 0, 0], ["Nb", "2d", 0, 0.5, 0.5], ["Au", "4i", 0.1239, 0, 0.372], ["Au", "4i", 0.2492, 0, 0.7489], ["Au", "4i", 0.3742, 0, 0.1226]], "relaxed_in": "r²SCAN", "starting_structure": "a calculated one from the Alexandria database"}, "ground_state": {"method": "r²SCAN", "program": "our DFT code", "energy_above_hull_meV_per_atom": 83, "magnetic_order": "antiferromagnetic"}, "notes_on_the_results": {"notes": ["The remaining notes are on the crystal's structure and ground state.", "Only some starts reach its moments, and DFT often gives such a metal moments that the real one lacks, so this one's may not be real."]}, "run_times": {"this_property": ["Our DFT code, r²SCAN single point with Bader charges (16 atoms, 360 k-points, spin-polarised): 81 s on 16 vCPUs (AMD EPYC)."]}}